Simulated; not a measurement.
{"formula": "Bi2GeTe4", "space_group": "R-3m", "property": "quasiparticle band gap", "method": {"name": "G₀W₀ from r²SCAN, without phonons or spin–orbit coupling", "program": "dft", "known_error": "In our tests on nine simple compounds of Tl, Pb or Bi, G₀W₀ from r²SCAN was 0.7 eV too wide on average without spin–orbit coupling."}, "notes": ["Spin–orbit coupling on Bi and Te can narrow the gap by tenths of an eV or more where their p or d states form a band edge, above all a degenerate one.", "The DFT code gives the quasiparticle levels, and our own scripts extrapolate them in plane waves and k-points and interpolate them onto a denser mesh of k-points.", "Coordinates of k are in the reciprocal axes of the conventional cell."], "values": {"band_gap_eV": 0.96, "gap_type": "indirect", "valence_top_at": "zone-boundary point k = (0, 0, 1.5)", "conduction_bottom_at": "near k = (0, 0.07, 0.37)", "least_direct_gap_eV": 1.03, "least_direct_gap_at": "zone-boundary point k = (0, 0, 1.5)", "numerical_error_eV": 0.06, "quasiparticle_weight_at_valence_top": 0.76, "quasiparticle_weight_at_conduction_bottom": 0.78, "gap_between_the_same_states_in_r²SCAN_eV": 0.82, "gap_between_the_same_states_with_bare_exchange_eV": 4.4, "band_gap_with_spin_orbit_eV": null}, "measured": ["Measured: band gap 0.2 eV (0 K).", "Measured: band gap 0.2 eV.", "Measured: band gap 0.23 eV.", "Measured: band gap 0.19 eV (trigonal)."], "structure": {"cell": {"a": 4.335, "c": 41.922}, "sites": [["Bi", "6c", 0, 0, 0.4225], ["Ge", "3a", 0, 0, 0], ["Te", "6c", 0, 0, 0.1308], ["Te", "6c", 0, 0, 0.294]], "relaxed_in": "r²SCAN+rVV10", "starting_structure": "a calculated one from the Materials Project"}, "ground_state": {"method": "r²SCAN+rVV10", "program": "dft", "energy_above_hull_meV_per_atom": 22, "band_gap_eV": 0.79, "band_gap_with_spin_orbit_eV": 0.0, "magnetic_order": "none"}, "notes_on_the_results": {"notes": ["G₀W₀ starts from r²SCAN without rVV10, whose gap on this structure is 0.82 eV.", "At their nearest, the two edges' k-points lie 0.20 Å⁻¹ apart.", "On 64 k-points, with the screening and the empty bands cut off at 100 eV, G₀W₀'s gap is an unconverged 0.90 eV. Extrapolating the mesh, from 25 and 64 points, changes that by −0.02 eV. Extrapolating the basis, by runs with harder PAW files and cutoffs of up to 260 eV on a coarser mesh, and by a remainder that is fitted to higher cutoffs in small cells, changes it by +0.08 eV. An edge lies between the mesh's points, where the correction is interpolated. The numerical error is about ±0.06 eV, mostly from the basis.", "The gap with spin–orbit coupling isn't given as a value. The coupling leaves r²SCAN with little or no gap. Adding its shifts all the same would leave 0.15 eV, which may be far out."]}, "run_times": {"this_property": ["G₀W₀@r²SCAN quasiparticle energies with their ground state, 4 runs (7 atoms): from 12 s (4 k-points, 571 bands, 100 eV screening cutoff) to 33 s (4 k-points, 1,157 bands, 165 eV screening cutoff) on 4 vCPUs (AMD EPYC), summing to 92 s.", "G₀W₀@r²SCAN quasiparticle energies with their ground state, 2 runs (7 atoms): 22 s (4 k-points, 2,227 bands, 260 eV screening cutoff) and 28 s (64 k-points, 571 bands, 100 eV screening cutoff) on 16 vCPUs (AMD EPYC).", "r²SCAN+rVV10 single point with band energies, 2 runs (7 atoms, 98 k-points): 4 s (bands at 8 k-points) and 6 s (bands at 2 k-points) on 4 vCPUs (AMD EPYC).", "r²SCAN single point, 2 runs (7 atoms): 5 s (49 k-points) and 6 s (196 k-points) on 4 vCPUs.", "r²SCAN single point with band energies, 4 runs (7 atoms, 49 k-points): from 4 s (bands at 2 k-points) to 17 s (bands at 24 k-points) on 4 vCPUs, summing to 36 s.", "r²SCAN+SOC single point with band energies (7 atoms, 49 k-points, with a search for the band edges over many further k-points): 3 s on one H100 GPU.", "Together these used 23 vCPU-minutes and 3 s of an H100."]}}